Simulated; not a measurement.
{"formula": "La4RuPd", "space_group": "C2/c", "property": "Bader charges", "method": {"name": "r²SCAN, with Bader's analysis of the density", "program": "our DFT code", "known_error": "In our tests on over 100 crystals, our DFT code's and VASP's mean charges of an element differed by 0.01 e in the median, and by about 0.3 e at most, in perchlorates, where our DFT code's match a calculation with all the electrons."}, "notes": ["Sites are numbered by element in the order of the structure's list, and are given only where an element's atoms differ by 0.05 e or more.", "A Bader charge is not an oxidation state: in a salt it's usually smaller, and in an alloy it also counts how the atoms share the space.", "Our own script averages the atoms' charges, and gives any maximum of the density on a bond between two like atoms of a non-metal or metalloid to those atoms.", "Electrons between the atoms, as in an electride, count as an atom's unless the density has a maximum there."], "structure": {"cell": {"a": 8.825, "b": 15.315, "c": 7.064, "beta": 127.29}, "sites": [["La", "8f", 0.2004, 0.2034, 0.2017], ["La", "8f", 0.2499, 0.0486, 0.7387], ["Ru", "4e", 0, 0.0904, 0.25], ["Pd", "4e", 0, 0.597, 0.25]], "relaxed_in": "r²SCAN", "starting_structure": "a calculated one from the Alexandria database"}, "values": {"mean_charges_e": {"La": 0.93, "Ru": -1.93, "Pd": -1.78}, "charges_of_unlike_sites_e": {"La1": 0.74, "La2": 1.11}, "mean_basin_volumes_Å3": {"La": 30.7, "Ru": 32.9, "Pd": 34.3}}, "ground_state": {"method": "r²SCAN", "program": "our DFT code", "energy_above_hull_meV_per_atom": 56, "magnetic_order": "none"}, "run_times": {"this_property": ["Our DFT code, r²SCAN single point with Bader charges (12 atoms, 245 k-points): 25 s on 16 vCPUs (Intel Xeon)."]}}